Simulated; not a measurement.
{"formula": "ZrGeTe4", "space_group": "Cmc2_1", "property": "point defect", "of": {"defect": "F on Te's site", "site": ["Te", "4a", 0, 0.2217, 0.4233]}, "method": {"name": "r²SCAN+rVV10 supercell at one k-point, searched from several starting structures in PBEsol, corrected for its size, and set against HSE06's band edges", "program": "VASP 6.6.1, with our DFT code for the band edges and the permittivity, and pydefect 0.10.1 for the correction"}, "notes": ["Charges from +3 to −1 were calculated, in a supercell of 48 atoms whose images lie 10.1 Å apart. There, at one mean-value k-point, away from Γ, VASP relaxed 18 defect structures with PBEsol, and then, with r²SCAN+rVV10, the best at each charge that the defect held. A relaxation stops, often at its first step in the second functional, once it is predicted to gain under 4 meV more in the first or 8 meV in the second, and that gain is counted. One that runs out of steps may have up to 50 meV left. The size correction (after Kumagai and Oba) uses a static permittivity of 11 to 21 by axis. Of three sites it is on the one that is lowest at a charge of +1, by 0.26 and 0.74 eV in PBEsol. Its other charges were started only there, and on another site its levels may differ. Of the four sites that Te has, only three were calculated.", "F₂ is taken as no richer than at 1000 K and 1 bar, and all else is at 0 K.", "Only the nearest neighbours are listed, so longer bonds may be left out."], "caution": "Some of these results are doubtful; see the notes after them.", "structure": {"cell": {"a": 4.007, "b": 16.194, "c": 11.078}, "sites": [["Zr", "4a", 0, 0.1529, 0], ["Ge", "4a", 0, 0.2716, 0.1911], ["Te", "4a", 0, 0.1208, 0.7264], ["Te", "4a", 0, 0.2217, 0.4233], ["Te", "4a", 0, 0.3994, 0.6859], ["Te", "4a", 0, 0.4815, 0.4698]], "relaxed_in": "r²SCAN+rVV10", "starting_structure": "a measured one from the Crystallography Open Database"}, "values": {"host_band_gap_eV": 0.75, "stable_charges": [1, 0], "further_charges_may_be_stable": true, "transition_levels": [{"charges": "+1/0", "above_valence_band_eV": 0.72, "below_conduction_band_eV": 0.02, "kind": "shallow donor"}], "formation_energy_with_fermi_level_at_valence_band_top_eV": {"+1": 1.04, "0": 1.76}, "formation_energy_with_fermi_level_in_mid_gap_eV": 1.41, "growth_for_these_energies": {"favours_the_defect": "most", "chemical_potentials_from_elements_at_0_K_eV": {"F": -4.34, "Te": -0.14}, "in_equilibrium_with": ["elemental Ge", "solid ZrF₄ from the Materials Project"]}}, "ground_state": {"method": "r²SCAN+rVV10", "program": "our DFT code", "energy_above_hull_meV_per_atom": 0, "magnetic_order": "none"}, "notes_on_the_results": {"notes": ["Aligned by the mean electrostatic potential, HSE06's valence-band top lies 0.15 eV below r²SCAN+rVV10's, and its conduction-band bottom 0.15 eV above r²SCAN+rVV10's, whose gap is 0.45 eV with the supercell's settings. These values leave out spin–orbit coupling, which narrows the ground state's gap by 0.09 eV. Unless it is said below, a deep level stays put while those edges move, so its depth changes by that edge's shift.", "The level (+1/0) is shallow: no deeper state of its electron was found by a search that began in PBEsol, and a hydrogen-like model with a calculated band mass of 0.39 free-electron masses binds it by roughly 0.021 eV.", "At a charge of +1, it has 2 Zr at 2.19 Å, where Te had 1 Ge at 2.70 Å and 2 Zr at 2.98 Å (of which 1 Ge is now 3.40 Å away), and lies 1.1 Å off the site.", "At a charge of −1 the extra electrons spread widely from each of the search's usual starting structures that settled in PBEsol, whose conduction band lies too low. So four distorted starting structures were relaxed again at a k-point where that band lies 0.27 eV higher. None gave a settled structure with those electrons localised in the gap. A DX centre isn't ruled out.", "With the Fermi level at the valence-band top, the formation energy is 2.68 eV at a charge of −1. By these runs that charge is never stable, and in a larger cell the defect may not keep it.", "The remaining notes are on the crystal's structure and ground state.", "In r²SCAN+rVV10, a gap as narrow as this crystal's is often half the real one, or less."], "on_the_method": {"known_error": "Twenty donors' levels were 0.15 eV from measured ones on average, but the seven deeper than 0.1 eV were 0.4 off and the worst 1.4; formation energies were 0.5 eV off for Schottky and Frenkel pairs, nearly all in halides, and a like calculation of neutral oxygen vacancies was 0.8 eV off."}}, "run_times": {"this_property": ["Our DFT code, r²SCAN single point, 2 runs (12 atoms): 9 s (24 k-points) and 18 s (120 k-points) on 4 vCPUs (AMD EPYC).", "Our DFT code, r²SCAN single point with band energies (12 atoms, 81 k-points, bands at 100 k-points): 24 s on 16 vCPUs (AMD EPYC).", "Our DFT code, r²SCAN single point with band energies (12 atoms, 81 k-points, bands at 18 k-points): 30 s on 4 vCPUs (AMD EPYC).", "Our DFT code, HSE06 single point with band energies (12 atoms, 81 k-points, bands at 4 k-points): 2.9 min on 32 vCPUs (AMD EPYC).", "Our DFT code, r²SCAN single point with band energies (12 atoms, 81 k-points, bands at 4 k-points): 23 s on 4 vCPUs (AMD EPYC).", "Our DFT code, r²SCAN DFPT Γ-point phonons, permittivity and Born charges with their ground state (12 atoms, 120 k-points, further k-points of its own for the field's response): 3.2 min on 16 vCPUs (AMD EPYC).", "pydefect, finite-size charge corrections, 17 runs: 2 to 3 s each on 4 vCPUs (AMD EPYC), summing to 36 s.", "Its runs, timed or not, include those on the perfect crystal, and any on an element, but not those behind its hull of competing phases."]}}